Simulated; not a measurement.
{"formula": "CsRbCu2Se2", "space_group": "P2_1/m", "property": "relaxed structure and formation energy", "method": {"name": "r²SCAN+rVV10", "program": "dft"}, "notes": ["A learned potential took the relaxation's first steps, and DFT finished it. No distortion of lower symmetry was looked for, except any that an order of spins or orbitals brings, so the crystal may be unstable against one.", "The hull is built from a list of measured and predicted phases of these elements, in the same method. Most of those were relaxed by a learned potential and then loosely by DFT, which in a few left the potential's cell as it was.", "In our tests the cohesive energies of 22 transition metals missed by 0.4 eV per atom on average, and a compound carries its elements' errors in proportion.", "A label such as Se1 counts that element's sites, in the structure's order.", "The formation energy is relative to bcc Cs, bcc Rb, fcc Cu and trigonal Se.", "Our list of phases has no other structure of this formula, so none was compared.", "r²SCAN+rVV10 puts Cu's and Ag's filled d levels too high, so such a compound's gap is typically 0.6 to 1.1 eV too narrow, and can close."], "structure": {"cell": {"a": 7.997, "b": 5.043, "c": 10.554, "beta": 109.02}, "sites": [["Cs", "2e", 0.2179, 0.25, 0.4301], ["Rb", "2e", 0.2078, 0.25, 0.9277], ["Cu", "4f", 0.4967, 0.5, 0.2372], ["Se", "2e", 0.7457, 0.25, 0.3002], ["Se", "2e", 0.7524, 0.25, 0.823]], "relaxed_in": "r²SCAN+rVV10", "before_relaxation": {"source": "a calculated one from the Alexandria database", "space_group": "P2_1/m", "cell": {"a": 8.179, "b": 5.164, "c": 10.834, "beta": 109.46}, "sites": [["Cs", "2e", 0.2149, 0.25, 0.4278], ["Rb", "2e", 0.209, 0.25, 0.9277], ["Cu", "4f", 0.4972, 0.5001, 0.2384], ["Se", "2e", 0.7428, 0.25, 0.3014], ["Se", "2e", 0.7486, 0.25, 0.8216]]}}, "values": {"formation_energy_eV_per_atom": -0.811, "energy_above_hull_meV_per_atom": 1, "cohesive_energy_eV_per_atom": 3.36, "band_gap_eV": 1.74, "gap_is_direct": false, "least_direct_gap_eV": 1.75, "density_g_per_cm3": 4.15, "volume_Å3_per_atom": 33.53, "magnetic_order": "none", "dimensions_of_bonding": 3, "is_polar": false, "nearest_neighbours_Å": {"Cu–Se": 2.27, "Rb–Se": 3.44, "Cs–Se": 3.57}, "neighbours": {"Cs": "5 Se (1 at 3.57 and 4 at 3.74 Å) and 4 Cu (2 at 3.70 and 2 at 3.73 Å)", "Rb": "5 Se (1 at 3.44, 2 at 3.58 and 2 at 3.59 Å) and 4 Cu (2 at 3.56 and 2 at 3.59 Å)", "Cu": "2 Se at 2.27 Å (179° apart) and 2 Cu at 2.52 Å", "Se1": "2 Cu at 2.27 Å (68° apart), 3 Cs (1 at 3.57 and 2 at 3.74 Å) and 2 Rb at 3.59 Å", "Se2": "2 Cu at 2.27 Å (68° apart), 3 Rb (1 at 3.44 and 2 at 3.58 Å) and 2 Cs at 3.74 Å"}, "lowest_mixture_of_other_formulas": [{"formula": "CsCuSe", "space_group": "Cmcm", "share_of_atoms": 0.5, "formation_energy_eV_per_atom": -0.83, "structure_is_from": "Alexandria"}, {"formula": "RbCuSe", "space_group": "Cmcm", "share_of_atoms": 0.5, "formation_energy_eV_per_atom": -0.794, "structure_is_from": "Alexandria"}], "energy_above_that_mixture_meV_per_atom": 1}, "notes_on_the_results": {"notes": ["The relaxed crystal is itself among the listed phases, one from Alexandria.", "No moments survive from a start with parallel spins.", "The band gap is indirect, from the zone-boundary point k = (0.5, 0, 0) to Γ. The least direct gap lies at Γ. Here k is in the reciprocal axes of the conventional cell."], "on_the_method": {"known_error": "On compounds with a large volume per atom in our tests, it missed measured formation enthalpies by 0.06 eV per atom and volumes by 1.7% on average. Its competing phases and elements may have used any of our builds. Put on one zero, their energies agreed within 0.13 meV per atom in nine of ten, but about one magnetic run in fifty ended in another state."}}, "run_times": {"relaxation_and_ground_state": ["The learned potential PET-MAD, first guess at the structure, which DFT may not use (12 atoms): 17 s on 4 vCPUs (AMD EPYC).", "r²SCAN+rVV10 single point (12 atoms, 24 k-points, spin-polarised): 19 s on 4 vCPUs (AMD EPYC).", "r²SCAN+rVV10 single point (12 atoms, 96 k-points): 8 s on 16 vCPUs (AMD EPYC).", "r²SCAN+rVV10 relaxation (12 atoms, 24 k-points, 5 steps): 11 s on 16 vCPUs (AMD EPYC).", "r²SCAN+rVV10 single point with band energies, 2 runs (12 atoms, 32 k-points): 11 s (bands at 39 k-points) and 15 s (bands at 80 k-points) on 16 vCPUs (AMD EPYC).", "Together these used 14 vCPU-minutes."]}}